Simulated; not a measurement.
{"formula": "La5Au2", "space_group": "C2/c", "property": "electric field gradients and quadrupole couplings", "method": {"name": "r²SCAN", "program": "dft", "known_error": "These runs use's own PAW data, which differ from the ground state's."}, "notes": ["The gradients are for atoms at rest. Vzz is the tensor's principal value of largest size. A coupling is the size of eQVzz/h, for the isotope's tabulated quadrupole moment Q (Stone, IAEA, INDC(NDS)-0833, 2021). A site's number counts its element's sites in the structure's order.", "Spin–orbit coupling is left out, which can move the gradients at and beside Au. In our tests it moved some heavy elements' by next to nothing, and Bi's in Bi₂Se₃ by over half."], "caution": "Some of these results are doubtful; see the notes after them.", "structure": {"cell": {"a": 17.91, "b": 7.053, "c": 7.352, "beta": 95.74}, "sites": [["La", "4e", 0, 0.0633, 0.25], ["La", "8f", 0.0909, 0.3883, 0.9485], ["La", "8f", 0.2227, 0.0617, 0.3075], ["Au", "8f", 0.112, 0.1985, 0.5716]], "relaxed_in": "r²SCAN", "starting_structure": "a calculated one from the Alexandria database"}, "values": {"sites": {"La1": {"Vzz_1e21_V_per_m2": -7.62, "asymmetry": 0.37, "isotope": "139La", "quadrupole_coupling_size_MHz": 37.9, "highest_NQR_line_MHz": 8.02}, "La2": {"Vzz_1e21_V_per_m2": -8.48, "asymmetry": 0.38, "isotope": "139La", "quadrupole_coupling_size_MHz": 42.2, "highest_NQR_line_MHz": 8.91}, "La3": {"Vzz_1e21_V_per_m2": -10.7, "asymmetry": 0.5, "isotope": "139La", "quadrupole_coupling_size_MHz": 53.3, "highest_NQR_line_MHz": 11.1}, "Au": {"Vzz_1e21_V_per_m2": 21.9, "asymmetry": 0.54, "Vzz_axis": "at 54° to its shortest bond (to La)", "isotope": "197Au", "quadrupole_coupling_size_MHz": 290, "highest_NQR_line_MHz": 152}}}, "ground_state": {"method": "r²SCAN", "program": "dft", "energy_above_hull_meV_per_atom": null, "magnetic_order": "none"}, "notes_on_the_results": {"notes": ["By Löwdin's projections in the DFT code, Au's d orbitals hold 9.50 electrons, and dxy + dx²−y² − (dxz + dyz)/2 − dz² is 0.00, with z along the axis of Vzz. These counts move charge from anions to cations, so they compare only between sites with like neighbours, and to about 0.03 electron. A positive imbalance makes Vzz more positive, but uneven p orbitals, which aren't counted, often outweigh it.", "The gradient at Au is less sure than the known error says. Those of linear gold(I) were 11 to 38% too small, and those of square-planar gold(III) up to 1.9 mm/s off, most of all where the measured one is near zero.", "At La1, La2 and La3, a coarser mesh of k-points may change the gradient by up to a quarter, or by 0.04 × 10²¹ V/m² where it is small.", "The remaining notes are on the crystal's structure and ground state.", "We don't give the energy above the hull, which is in doubt."]}, "run_times": {"this_property": ["r²SCAN single point with electric field gradients (14 atoms, 420 k-points): 54 s on 16 vCPUs (Intel Xeon).", "r²SCAN single point with electric field gradients on a coarser k-mesh as a check (14 atoms, 192 k-points): 2.5 min on 4 vCPUs (Intel Xeon).", "r²SCAN single point (14 atoms, 192 k-points): 37 s on 16 vCPUs (AMD EPYC).", "Together these used 34 vCPU-minutes."]}}